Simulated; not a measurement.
{"formula": "Sr2AlTaO6", "space_group": "Fm-3m", "property": "electronic permittivity and Born charges", "method": {"name": "HSE06 perturbation theory, with the ions held, on the structure from r²SCAN", "program": "dft", "known_error": "In our tests of HSE06 on 19 crystals without moments, the electronic permittivity was typically 2% from the measured one, and at worst 35% too low."}, "notes": ["The indices and the reflectance, at normal incidence, hold well below the gap and above the vibrations, and the polarisability is by Clausius and Mossotti's relation.", "Tensors have x along a and y in the plane of a and b, and a Born tensor is that of the atom at its site's listed position, with a row for each direction of the field.", "The structure's stability wasn't tested in HSE06.", "The values leave out spin–orbit coupling.", "The remaining notes are on the crystal's structure and ground state.", "In a wide-gap oxide of Ti, V, Nb, Ta, Mo or W, the gap in r²SCAN is typically 0 to 15% below the measured edge of absorption, by our tests.", "With spin–orbit coupling a gap in r²SCAN is usually too narrow, so it needn't be nearer the real one than the gap without."], "values": {"electronic_permittivity": 3.86, "refractive_index": 1.96, "principal_refractive_indices": [1.965, 1.965, 1.965], "birefringence": 0.0, "reflectance_below_the_gap": 0.106, "electronic_polarisability_Å3_per_formula_unit": 13.8, "electronic_permittivity_tensor": [[3.86, 0, 0], [0, 3.86, 0], [0, 0, 3.86]], "born_charges_e": [{"site": "Sr", "mean": 2.56}, {"site": "Al", "mean": 3.9}, {"site": "Ta", "mean": 6.05}, {"site": "O", "mean": -2.51, "tensor": [[-3.75, 0, 0], [0, -1.89, 0], [0, 0, -1.89]]}]}, "structure": {"cell": {"a": 7.787}, "sites": [["Sr", "8c", 0.25, 0.25, 0.25], ["Al", "4a", 0, 0, 0], ["Ta", "4b", 0.5, 0.5, 0.5], ["O", "24e", 0.2457, 0, 0]], "relaxed_in": "r²SCAN", "starting_structure": "a calculated one from the Materials Cloud three-dimensional crystals database, as copied in the data set Massive Atomic Diversity"}, "ground_state": {"method": "r²SCAN", "program": "dft", "energy_above_hull_meV_per_atom": 0, "magnetic_order": "none"}, "run_times": {"this_property": ["HSE06 single point (10 atoms, 3×3×3 k-mesh): 7 s on 16 vCPUs (AMD EPYC).", "HSE06 DFPT permittivity and Born charges with their ground state (10 atoms, 3×3×3 k-mesh, 4×4×4 k-mesh for the field's response in a reduced basis, 3×3×3 k-mesh for the exact exchange in that response): 2.3 min on 16 vCPUs (AMD EPYC).", "Together these used 39 vCPU-minutes."]}}